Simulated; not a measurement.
{"formula": "Y2CoNi3", "space_group": "R-3m", "property": "magnetic moments under pressure", "method": {"name": "r²SCAN, from cells of slightly less and more volume with the shape and atoms relaxed, at 0 K", "program": "dft", "known_error": "In our tests of r²SCAN on three strongly magnetic metals, the net moment's fall with pressure was within 12% of the measured one in two of them, but three times too small in YFe₂, and in 29 crystals whose d ln m/d ln V was 1 or more, another meta-GGA found no magnetic order in half, and typically differed by a factor of two in the rest."}, "notes": ["The remaining notes are on the crystal's structure and ground state.", "r²SCAN puts the magnetic metals Cr, Fe and Co too low in energy beside many of their compounds, so one that has been made can seem unstable, most of all where that element is among its competing phases.", "r²SCAN can give a metal moments that are too large, or that the real one lacks, and can choose the wrong order."], "caution": "Some of these results are doubtful; see the notes after them.", "structure": {"cell": {"a": 5.067, "c": 12.307}, "sites": [["Y", "6c", 0, 0, 0.3747], ["Ni", "9d", 0.5, 0, 0.5], ["Co", "3a", 0, 0, 0]], "relaxed_in": "r²SCAN", "starting_structure": "a guess, made by putting other elements into a known structure and scaling its cell"}, "values": {"log_moment_slope_with_log_volume": 2.19, "hydrostatic_bulk_modulus_GPa": 118}, "ground_state": {"method": "r²SCAN", "program": "dft", "energy_above_hull_meV_per_atom": 61, "magnetic_order": "antiferromagnetic"}, "notes_on_the_results": {"notes": ["With 2% less and more volume (steps of 0.02 in ln V), and the shape and atoms relaxed, in the same magnetic order, the pressure changes by +2.46 and −2.26 GPa, which is a bulk modulus of 118 GPa. Each 1% of volume changes a by 0.36% and c by 0.27%.", "The integral of the spin density's size, which is 0.43 μB per atom, changes by −4.54% when squeezed and by +4.23% when stretched, so d ln m/d ln V is 2.19.", "Its elastic constants didn't settle whether the structure is mechanically stable, and these results are for it with its symmetry kept.", "The remaining notes are on the crystal's structure and ground state.", "In its magnetic order, a distortion strains the crystal by up to 0.8%, which is averaged out in the structure that is given."]}, "run_times": {"this_property": ["r²SCAN relaxation in a fixed cell, 7 runs (12 atoms, 500 k-points, spin-polarised): from 91 s to 3.2 min (both of those: 3 steps) on 16 vCPUs (Intel Xeon), summing to 14 min."]}}